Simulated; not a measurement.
{"formula": "ScGaAl2S6", "space_group": "C2/c", "property": "band gap", "method": {"name": "HSE06, without phonons or spin–orbit coupling, but for the values that name the coupling", "program": "dft", "known_error": "In our tests on 150 semiconductors to which it gave 1 to 4 eV, HSE06 missed the measured gap by 0.3 eV on average, and was up to about 1 eV too narrow in ionic ones."}, "notes": ["HSE06's band edges were sought on its k-mesh, at points where the ground state's bands lie at or near their edges, and where its own levels pointed to a narrower gap. So a place that symmetry doesn't fix is usually taken from those bands, and is only rough.", "Coordinates of k are in the reciprocal axes of the conventional cell."], "values": {"band_gap_eV": 2.2, "gap_type": "indirect", "valence_top_at": "zone-boundary point k = (1, 0, 0)", "conduction_bottom_at": "near k = (0.67, 0, −0.33)", "least_direct_gap_eV": 2.35, "least_direct_gap_at": "near k = (0.78, 0, −0.32)", "band_gap_with_spin_orbit_eV": 2.2}, "structure": {"cell": {"a": 11.89, "b": 11.09, "c": 6.286, "beta": 101.58}, "sites": [["Sc", "4e", 0, 0.0923, 0.25], ["Ga", "4e", 0, 0.7228, 0.25], ["Al", "8f", 0.1858, 0.4107, 0.2947], ["S", "8f", 0.1177, 0.0922, 0.6374], ["S", "8f", 0.1197, 0.2481, 0.0962], ["S", "8f", 0.1327, 0.4158, 0.6201]], "relaxed_in": "r²SCAN", "starting_structure": "a calculated one from the Alexandria database"}, "ground_state": {"method": "r²SCAN", "program": "dft", "energy_above_hull_meV_per_atom": 89, "band_gap_eV": 1.53, "magnetic_order": "none"}, "notes_on_the_results": {"notes": ["Spin–orbit coupling doesn't change the gap in r²SCAN on this structure, and so is taken not to change HSE06's."]}, "run_times": {"this_property": ["HSE06 single point with band energies (20 atoms, 30 k-points, bands at 7 k-points): 26 s on 16 vCPUs (AMD EPYC).", "r²SCAN+SOC single point with band energies (20 atoms, 24 k-points, with a search for the band edges over many further k-points): 17 s on 16 vCPUs (AMD EPYC).", "Together these used 11 vCPU-minutes.", "Of these, the runs added for a study of the band edges with spin–orbit coupling (methods run: r²SCAN+SOC) used 4.5 vCPU-minutes.", "A calculation may also rest on runs that weren't added for it."]}}